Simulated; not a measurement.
{"material": "amorphous SiO₂/largely crystalline HfO₂ with an oxide layer of 50% Sn and 50% W, at 10.9×10¹⁴ cations/cm²", "family": "thinner and thicker dipole layers between amorphous silica and largely crystalline hafnia", "design": {"dopant": "W", "codopant": "Sn", "share": 50, "cations": 12}, "added_cations_1e14_per_cm2": {"Sn": 5.44, "W": 5.44}, "method": "Learned potentials made this structure. NEP89 quenched the two films, and PET-MAD relaxed them, and then, with every mass set to 25 u, melted the middle of the stack at 5000 K, held it at 3200 K for 4.5 ps, cooled it to 1400 K in 9 ps and then to 100 K, and relaxed it. r²SCAN at 500 eV (PAW, Γ point, dipole correction) then relaxed it for up to 12 steps, towards 0.12 eV/Å. Atoms tagged 0 stayed where the potentials put them, and those tagged 2 moved as one body. The undoped stacks' and crystalline oxides' values were calculated beforehand in the DFT code, with the same PAW files. A threshold shift is the vacuum step of a blank, which is the same stack with a layer of HfO₂, less this stack's. The blank's layer has as many cations as this one. What HSE06 adds to the blank is taken from a blank with eight. No cell was tested for whether bonds still join the silica to the hafnia.", "check_against_measurements": "At this dose the method failed its check. With La, Al and Y, mean shifts from the blank were 0.37 V off, where predicting no shift gives 0.29, though the three came out in the measured order. From the stack with no layer, which wasn't the check's zero, they were 0.20 V off. The measured values were interpolated or scaled from other doses, and the other elements and quantities are unchecked at this one. No measured shift was compared for Sn. No measured shift was compared for W.", "limits": "There is no silicon channel, gate metal or fixed charge, and the layer was put at the interface by hand. The potentials have no explicit long-range electrostatics. PET-MAD's energies favour large dipoles more than r²SCAN's do, so it probably exaggerates differences between layers. The slab's free faces can set its gap. The melt's height is fixed by an assumed volume for each oxide, which the added thickness mostly repeats.", "note": "This is one small glass. Its step scatters from glass to glass by 0.6 to 1.2 V, depending on the layer, so only the mean of many is a prediction. A state's shares are as the DFT code divides it among the atoms, and another division would give other shares.", "zero_of_the_shifts": "The blank only adds HfO₂ to HfO₂, which should shift nothing, yet its vacuum step lies 0.41 ± 0.05 V from that of the stack with no layer, for an unknown cause. So the zero of these shifts is unsure by about that much, and those from the blank were mostly more negative than the measured ones.", "threshold_shift_of_all_cells_V": {"mean": -0.424, "standard_error": 0.084, "cells": 115, "mean_from_the_stack_with_no_layer": -0.031}, "r2SCAN": {"vacuum_step_hafnia_less_silica_eV": -0.773, "slab_gap_eV": 2.567, "highest_filled_state_shares": {"Si": 0.0, "O": 0.95, "Hf": 0.05, "W": 0.0, "Sn": 0.0}, "lowest_empty_state_shares": {"Si": 0.02, "O": 0.47, "Hf": 0.01, "W": 0.27, "Sn": 0.23}, "threshold_shift_V": -0.914, "largest_force_left_eV_per_angstrom": 0.104, "dopants": {"Sn": {"effective_coordination_number": 5.15, "oxygen_bond_angstrom": 2.034, "share_of_its_oxygens_on_Si": 0.16, "share_of_its_oxygens_on_Hf": 0.58}, "W": {"effective_coordination_number": 4.58, "oxygen_bond_angstrom": 1.83, "share_of_its_oxygens_on_Si": 0.04, "share_of_its_oxygens_on_Hf": 0.35}}, "Si_O_Si_bridges": 45, "oxygens_on_one_Si": 7, "O_O_bonds": 0}, "structure_from_the_learned_potentials": {"cell_angstrom": [10.5, 10.5, 32.0], "elements": "Si O Si O O O O O O Si O O O O Si Si O Si O Si O O O O Si O Si Si O O Si O O Si Si Si O O O Si O Si O O O Si Si Si Si O O O O O O O O O O O Si Si O O Si O O Si O O O O Hf O O O O O O O O O O O Hf Hf Hf O Hf O O O O O Hf Hf O O Hf O Hf O O O Hf O O O O Hf Hf O O Hf O O O O Hf Hf O O Hf Hf O O Hf O O Hf O O O Hf Hf O O O Hf O Hf O Hf O O W O O O W O O Sn W O W W O O O O O O O O O W O O O Sn Sn O O O O O O Sn Sn O O Sn O O O", "tags": "111010101100101011100001100001100000100110101101111001101110001000011100111121222112111212221112212122221211222122212111211211122111122112212222111111111111111111111111111111111111111111", "positions_angstrom": [[5.052, 9.767, 11.424], [10.316, 1.336, 10.642], [2.56, 8.445, 12.801], [9.895, 1.526, 6.356], [6.563, 3.141, 12.072], [2.95, 8.216, 5.633], [5.411, 1.502, 13.42], [3.954, 6.67, 9.058], [8.92, 3.486, 10.98], [9.822, 2.427, 11.791], [7.539, 0.433, 5.587], [5.524, 9.154, 5.558], [2.138, 7.593, 11.5], [8.316, 4.594, 7.999], [7.859, 9.254, 11.66], [4.426, 3.384, 8.881], [3.648, 2.985, 12.634], [6.948, 5.292, 8.733], [2.206, 2.033, 10.675], [0.412, 2.685, 6.898], [1.203, 8.597, 7.545], [1.874, 0.763, 8.523], [1.94, 2.366, 6.482], [6.385, 6.846, 8.43], [8.944, 6.637, 12.554], [10.326, 4.081, 6.334], [7.068, 9.426, 6.029], [8.041, 10.284, 8.628], [0.317, 2.795, 8.527], [5.211, 8.71, 10.19], [2.138, 2.366, 12.27], [9.375, 7.399, 7.579], [2.1, 6.208, 7.128], [9.219, 7.242, 5.961], [4.06, 9.236, 6.288], [2.875, 1.327, 7.333], [0.699, 3.116, 12.397], [3.12, 4.274, 8.553], [8.546, 5.795, 5.636], [7.63, 4.302, 11.502], [6.394, 9.521, 12.315], [1.636, 7.568, 6.355], [9.008, 9.82, 12.64], [5.764, 4.244, 8.528], [7.192, 5.279, 10.329], [5.043, 2.345, 11.776], [8.265, 1.59, 6.464], [5.06, 7.81, 8.838], [0.864, 6.968, 10.729], [4.664, 3.182, 10.436], [7.804, 9.993, 10.194], [0.289, 7.352, 5.428], [3.415, 0.221, 6.289], [8.113, 5.256, 12.728], [1.263, 8.993, 13.551], [9.588, 9.929, 8.292], [9.241, 7.282, 14.032], [5.008, 0.846, 11.05], [8.968, 1.923, 13.063], [7.849, 1.303, 8.043], [10.303, 8.498, 8.342], [2.657, 5.803, 8.602], [1.452, 5.896, 9.683], [7.112, 9.356, 7.661], [8.732, 4.411, 6.455], [4.313, 8.902, 7.839], [8.168, 8.371, 5.427], [1.019, 1.716, 9.567], [2.255, 8.553, 17.18], [0.052, 8.098, 9.889], [4.19, 2.051, 7.979], [7.878, 3.098, 5.962], [5.783, 7.563, 19.051], [6.384, 7.262, 14.459], [0.789, 5.977, 22.925], [7.663, 6.157, 22.942], [0.701, 4.308, 26.572], [0.645, 3.243, 22.695], [4.202, 4.309, 26.572], [0.702, 9.558, 26.572], [9.454, 1.899, 24.563], [4.872, 2.756, 15.825], [9.322, 4.95, 18.458], [7.702, 9.556, 26.572], [4.143, 10.028, 20.93], [9.9, 9.218, 14.266], [6.044, 7.4, 22.382], [4.203, 9.557, 26.572], [2.42, 7.458, 22.443], [5.953, 9.874, 24.752], [5.951, 1.901, 24.563], [9.453, 9.874, 24.752], [6.061, 8.823, 20.786], [4.227, 3.362, 22.825], [4.18, 4.782, 21.347], [2.451, 8.407, 26.143], [4.199, 7.117, 26.51], [2.279, 8.657, 20.636], [9.453, 3.157, 26.145], [8.016, 10.104, 18.976], [4.203, 5.742, 25.042], [7.704, 4.308, 26.573], [7.705, 7.115, 26.513], [4.204, 1.867, 26.519], [9.418, 7.136, 22.478], [2.452, 4.626, 24.754], [0.567, 8.505, 22.484], [5.033, 5.573, 12.634], [9.453, 4.621, 24.75], [5.953, 3.157, 26.146], [9.453, 8.406, 26.143], [7.602, 0.684, 22.859], [0.702, 7.115, 26.516], [4.204, 0.495, 25.047], [2.447, 7.153, 24.558], [4.199, 6.069, 22.943], [0.703, 1.866, 26.518], [4.25, 0.794, 22.828], [9.413, 2.12, 22.446], [7.454, 10.344, 17.153], [2.454, 1.904, 24.564], [3.957, 1.36, 19.443], [0.688, 10.008, 21.108], [2.452, 3.159, 26.147], [2.363, 0.613, 21.122], [0.69, 0.713, 22.922], [2.492, 2.108, 22.487], [5.954, 4.624, 24.754], [5.953, 7.15, 24.56], [6.015, 2.22, 22.47], [2.505, 6.096, 20.899], [9.86, 6.009, 20.805], [5.498, 3.364, 20.706], [7.704, 0.492, 25.045], [0.702, 5.744, 25.042], [4.237, 8.95, 19.149], [5.972, 1.011, 17.836], [7.702, 1.865, 26.514], [0.704, 0.494, 25.046], [7.761, 3.193, 22.478], [7.705, 5.741, 25.043], [9.456, 7.15, 24.561], [5.952, 8.407, 26.142], [2.454, 9.878, 24.755], [3.355, 7.505, 13.905], [4.826, 6.409, 14.105], [7.554, 3.411, 17.2], [10.075, 8.487, 19.827], [9.876, 2.136, 17.776], [9.019, 3.208, 18.813], [1.185, 0.11, 18.665], [3.712, 9.486, 12.312], [2.666, 7.48, 18.984], [1.675, 10.224, 17.036], [10.358, 6.321, 11.811], [6.125, 4.11, 16.462], [5.482, 2.16, 19.157], [2.504, 3.578, 20.94], [9.341, 7.306, 17.171], [9.466, 0.606, 21.017], [5.973, 0.855, 20.794], [9.997, 3.235, 20.418], [2.957, 0.763, 16.229], [8.061, 8.539, 22.145], [4.157, 8.57, 22.423], [2.169, 1.292, 13.532], [9.615, 6.952, 18.969], [7.519, 2.433, 19.485], [8.348, 9.191, 15.585], [4.527, 5.281, 15.423], [7.263, 2.153, 14.027], [3.764, 1.742, 14.631], [5.157, 3.652, 18.124], [6.47, 8.523, 17.27], [0.276, 10.201, 15.93], [6.634, 5.84, 16.874], [0.964, 6.514, 18.671], [7.816, 7.062, 19.318], [7.678, 10.138, 20.946], [7.661, 7.38, 16.04], [6.888, 3.973, 14.768], [7.592, 1.125, 15.595], [0.83, 4.676, 21.255], [8.111, 7.654, 11.595], [4.238, 6.413, 18.511], [5.588, 6.276, 20.802]]}, "structure_after_r2SCAN": {"cell_angstrom": [10.5, 10.5, 32.0], "elements": "Si O Si O O O O O O Si O O O O Si Si O Si O Si O O O O Si O Si Si O O Si O O Si Si Si O O O Si O Si O O O Si Si Si Si O O O O O O O O O O O Si Si O O Si O O Si O O O O Hf O O O O O O O O O O O Hf Hf Hf O Hf O O O O O Hf Hf O O Hf O Hf O O O Hf O O O O Hf Hf O O Hf O O O O Hf Hf O O Hf Hf O O Hf O O Hf O O O Hf Hf O O O Hf O Hf O Hf O O W O O O W O O Sn W O W W O O O O O O O O O W O O O Sn Sn O O O O O O Sn Sn O O Sn O O O", "tags": "111010101100101011100001100001100000100110101101111001101110001000011100111121222112111212221112212122221211222122212111211211122111122112212222111111111111111111111111111111111111111111", "positions_angstrom": [[5.071, 9.763, 11.388], [10.374, 1.325, 10.647], [2.593, 8.431, 12.749], [9.895, 1.526, 6.356], [6.626, 3.077, 11.988], [2.95, 8.216, 5.633], [5.452, 1.456, 13.33], [3.954, 6.67, 9.058], [8.978, 3.482, 10.938], [9.89, 2.445, 11.767], [7.539, 0.433, 5.587], [5.524, 9.154, 5.558], [2.152, 7.588, 11.451], [8.316, 4.594, 7.999], [7.863, 9.233, 11.641], [4.426, 3.384, 8.881], [3.697, 2.964, 12.607], [6.947, 5.289, 8.719], [2.247, 2.083, 10.618], [0.412, 2.685, 6.898], [1.203, 8.597, 7.545], [1.874, 0.763, 8.523], [1.94, 2.366, 6.482], [6.384, 6.838, 8.405], [8.958, 6.606, 12.505], [10.326, 4.081, 6.334], [7.068, 9.426, 6.029], [8.041, 10.284, 8.628], [0.317, 2.795, 8.527], [5.236, 8.691, 10.173], [2.18, 2.382, 12.215], [9.375, 7.399, 7.579], [2.1, 6.208, 7.128], [9.219, 7.242, 5.961], [4.06, 9.236, 6.288], [2.875, 1.327, 7.333], [0.76, 3.162, 12.35], [3.12, 4.274, 8.553], [8.546, 5.795, 5.636], [7.67, 4.272, 11.452], [6.399, 9.501, 12.298], [1.636, 7.568, 6.355], [9.017, 9.813, 12.604], [5.764, 4.244, 8.528], [7.22, 5.27, 10.305], [5.086, 2.314, 11.733], [8.265, 1.59, 6.464], [5.064, 7.8, 8.826], [0.869, 6.964, 10.702], [4.681, 3.181, 10.426], [7.8, 9.988, 10.188], [0.289, 7.352, 5.428], [3.415, 0.221, 6.289], [8.134, 5.223, 12.684], [1.303, 8.955, 13.522], [9.588, 9.929, 8.292], [9.274, 7.243, 13.975], [5.04, 0.829, 10.974], [9.059, 1.926, 13.039], [7.849, 1.303, 8.043], [10.303, 8.498, 8.342], [2.657, 5.803, 8.602], [1.442, 5.886, 9.661], [7.112, 9.356, 7.661], [8.732, 4.411, 6.455], [4.313, 8.902, 7.839], [8.168, 8.371, 5.427], [1.041, 1.728, 9.554], [2.218, 8.426, 17.014], [0.055, 8.106, 9.885], [4.19, 2.051, 7.979], [7.878, 3.098, 5.962], [5.768, 7.463, 18.868], [6.437, 7.183, 14.313], [0.782, 5.887, 22.717], [7.659, 6.075, 22.732], [0.69, 4.23, 26.37], [0.64, 3.164, 22.518], [4.191, 4.23, 26.37], [0.691, 9.479, 26.371], [9.443, 1.821, 24.361], [4.857, 2.704, 15.736], [9.324, 4.871, 18.282], [7.691, 9.478, 26.37], [4.132, 9.924, 20.76], [9.923, 9.184, 14.209], [6.056, 7.309, 22.188], [4.192, 9.479, 26.37], [2.413, 7.365, 22.256], [5.942, 9.796, 24.551], [5.94, 1.823, 24.361], [9.442, 9.796, 24.55], [6.059, 8.733, 20.598], [4.209, 3.276, 22.626], [4.169, 4.692, 21.153], [2.441, 8.328, 25.941], [4.188, 7.038, 26.308], [2.26, 8.562, 20.447], [9.442, 3.079, 25.943], [8.013, 9.999, 18.798], [4.192, 5.664, 24.84], [7.694, 4.229, 26.371], [7.694, 7.037, 26.311], [4.193, 1.789, 26.318], [9.412, 7.065, 22.287], [2.441, 4.548, 24.552], [0.561, 8.415, 22.299], [5.083, 5.519, 12.46], [9.442, 4.543, 24.548], [5.942, 3.078, 25.944], [9.442, 8.328, 25.942], [7.584, 0.598, 22.638], [0.692, 7.037, 26.315], [4.193, 0.417, 24.845], [2.436, 7.074, 24.357], [4.179, 5.98, 22.737], [0.692, 1.788, 26.316], [4.259, 0.71, 22.627], [9.409, 2.041, 22.244], [7.412, 10.264, 17.007], [2.443, 1.826, 24.363], [3.908, 1.366, 19.243], [0.68, 9.918, 20.931], [2.442, 3.08, 25.945], [2.371, 0.508, 20.954], [0.674, 0.636, 22.717], [2.487, 2.021, 22.293], [5.943, 4.546, 24.553], [5.942, 7.072, 24.359], [6.008, 2.134, 22.28], [2.501, 6.009, 20.691], [9.85, 5.918, 20.616], [5.51, 3.282, 20.527], [7.693, 0.414, 24.843], [0.691, 5.666, 24.841], [4.214, 8.856, 18.968], [5.908, 0.908, 17.66], [7.692, 1.787, 26.313], [0.693, 0.416, 24.844], [7.751, 3.101, 22.296], [7.694, 5.663, 24.841], [9.445, 7.071, 24.359], [5.942, 8.329, 25.941], [2.443, 9.8, 24.554], [3.426, 7.467, 13.798], [4.881, 6.344, 13.941], [7.595, 3.345, 17.029], [10.066, 8.396, 19.663], [9.949, 2.087, 17.62], [9.026, 3.126, 18.626], [1.266, 0.046, 18.517], [3.718, 9.499, 12.259], [2.656, 7.367, 18.822], [1.721, 10.124, 16.894], [10.366, 6.292, 11.763], [6.142, 4.051, 16.337], [5.474, 2.072, 18.99], [2.484, 3.491, 20.744], [9.373, 7.197, 16.985], [9.462, 0.516, 20.814], [5.946, 0.764, 20.577], [9.964, 3.16, 20.265], [3.053, 0.575, 16.06], [8.047, 8.455, 21.957], [4.139, 8.481, 22.223], [2.185, 1.269, 13.432], [9.615, 6.86, 18.803], [7.534, 2.308, 19.273], [8.348, 9.124, 15.478], [4.575, 5.205, 15.244], [7.315, 2.093, 13.922], [3.796, 1.675, 14.529], [5.211, 3.618, 17.984], [6.435, 8.439, 17.096], [0.281, 10.187, 15.839], [6.655, 5.779, 16.75], [0.954, 6.424, 18.49], [7.814, 6.979, 19.124], [7.67, 10.056, 20.76], [7.68, 7.31, 15.92], [6.888, 3.892, 14.637], [7.64, 1.062, 15.476], [0.817, 4.583, 21.074], [8.118, 7.636, 11.56], [4.226, 6.324, 18.3], [5.575, 6.187, 20.61]]}, "run_times": ["melt and quench of 2 cells with the learned potential PET-MAD, 64 runs (186 atoms): 2,515 to 9,291 s each on 4 vCPUs (AMD EPYC, Intel Xeon).", "r²SCAN relaxation, 127 runs (186 atoms): 167 to 864 s each on 16 vCPUs (AMD EPYC, Intel Xeon).", "HSE06 single point, 4 runs (186 atoms): 613 to 890 s each on 16 vCPUs (AMD EPYC)."]}